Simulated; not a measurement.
{"material": "Pnnm CuSe₂(101) on P2₁/m ZrTe₃(001)", "family": "joints between two conductors", "design": {"substrate": "ZrTe3", "film": "CuSe2", "fit": 1}, "method": "One abrupt interface between two stoichiometric slabs in vacuum, at 0 K, with the film strained to the substrate. Indices are on the axes of each space group's standard setting. Each crystal was relaxed beforehand in r²SCAN+rVV10 in VASP. The learned potential PET-MAD ranked its faces and endings, and with D3 chose the arrangement, and but for magnetic metals and some other magnets set the film's thinning and inner displacements and each slab's far face, which DFT holds as they are. r²SCAN+rVV10 in our DFT code (PAW, 480 eV, dipole correction) relaxed up to 6 Å on each side of the interface, and the same atoms of each slab alone, for up to three pairs of endings. The values are those of the pair with the highest work of separation less the cost of its two cuts, which is the potential's less what the bare slabs gain in DFT.", "check_against_measurements": {"summary": "The works were compared with published values for 30 pairs. The 6 pairs of solid elements, whose values rest on estimated surface energies, were 0.27 J/m² off (root mean square), but the 24 of a metal on a carbide, nitride or boride, mostly measured as liquid drops and then raised by 28% (the median by which the solid metals' calculated surface energies exceed their liquids' measured surface tensions), were 1.3 J/m² too high on average, and their differences hardly beat predicting none (1.15 against 1.26 J/m²). The work functions of 41 faces, nearly all of elements, were 0.31 eV off, and 0.11 eV too low on average. Works between other compounds, and the distance, are unchecked. About a fifth of the library was added after this comparison: most of its magnets, ordered alloys and semimetals, every crystal of over 24 atoms, and those with Pr, Nd or a noble gas.", "properties": {"work of separation": {"bar": "missed, with an error in a change of 1.18 J/m², against a bar of 0.45 and 1.44 for predicting no change", "least_change_taken_as_resolved": "1.45 J/m²"}, "contact potential": {"bar": "missed, with an error in a change of 0.41 eV, against a bar of 0.30 and 0.82 for predicting no change", "least_change_taken_as_resolved": "0.45 eV"}}}, "warnings": ["Nothing tests how far the two crystals would react in time, or whether this interface could be grown. Other faces, endings or oxygen contents can give very different values."], "substrate": {"formula": "ZrTe3", "space_group": "P2_1/m", "lattice_lengths_A": [5.916, 3.972, 10.22], "face": "(001)", "cells_in_the_ending": 1, "outer_planes_before_relaxing": "Te₂, Zr at 1.7 Å, Te at 2.9 Å", "on_the_relaxed_bare_face": "each element's outermost atom lies at a depth of 0.0 Å for Te and 1.7 Å for Zr", "bare_work_function_eV": 4.86}, "film": {"formula": "CuSe2", "space_group": "Pnnm", "lattice_lengths_A": [5.006, 6.195, 3.737], "face": "(101)", "cells_in_the_ending": 1, "outer_planes_before_relaxing": "Se₂, Cu₂ at 0.6 Å, Se₂ at 1.1 Å, Se₂ at 3.0 Å", "on_the_relaxed_bare_face": "each element's outermost atom lies at a depth of 0.0 Å for Se and 0.9 Å for Cu", "note": "The lattice lengths are the unstrained crystal's, and the bare levels the strained film's.", "bare_work_function_eV": 5.11}, "fit": "2 cells of CuSe₂(101) on 3 of ZrTe₃(001), with [010] along [100], in 70.5 Å² and 96 atoms; the film is strained by −4.5% and −4.6% in the plane and +7.6% along its normal", "values": {"work_of_separation_J_per_m2": 0.32, "shortest_distance_across_A": 3.48, "contact_potential_eV": 0.25}, "standard_errors": {}, "definitions": {"work_of_separation_J_per_m2": "The energy to part the interface into two relaxed slabs, with the film still strained.", "shortest_distance_across_A": "The shortest distance between an atom of the substrate and one of the film.", "contact_potential_eV": "The film's work function less the substrate's, on the bare faces that join."}, "search": ["the learned potential PET-MAD, with D3's dispersion, relaxed 32 placings, and has a work of separation of 0.34 J/m² for this one", "ZrTe₃ ends, before relaxing and in one cell of its face, in Te₂, Zr at 1.7 Å, Te at 2.9 Å", "CuSe₂ ends, before relaxing and in one cell of its face, in Se₂, Cu₂ at 0.6 Å, Se₂ at 1.1 Å, Se₂ at 3.0 Å"], "other_endings": [], "bonding": "shortest distance across 3.48 Å (Se–Te, the film's atom first); contacts within 1.17 times their covalent radii and 0.7 Å of both atoms' shortest: none", "structure": {"cell_A": [[0.0, 5.916, 0.0], [-11.915, 0.0, 0.0], [0.0, 0.0, 44.8]], "symbols": "Te Te Zr Te Te Zr Te Te Te Te Zr Te Te Zr Te Te Te Te Zr Te Te Zr Te Te Te Te Zr Te Te Zr Te Te Te Te Zr Te Te Zr Te Te Te Te Zr Te Te Zr Te Te Se Se Cu Cu Se Se Se Se Cu Cu Se Se Se Se Cu Cu Se Se Se Se Cu Cu Se Se Se Se Cu Cu Se Se Se Se Cu Cu Se Se Se Se Cu Cu Se Se Se Se Cu Cu Se Se", "substrate_atoms": 48, "positions_from_the_learned_potential_A": [[-6.95, 1.0, 6.87], [-6.95, 3.79, 6.92], [-4.96, 2.37, 8.58], [-4.96, 5.34, 9.73], [-6.95, 2.37, 10.79], [-6.95, 5.33, 11.92], [-4.96, 3.91, 13.59], [-4.96, 0.79, 13.66], [-6.95, 2.37, 16.96], [-6.95, 5.16, 17.04], [-4.96, 3.75, 18.7], [-4.96, 0.8, 19.84], [-6.95, 3.72, 20.9], [-6.94, 0.78, 22.04], [-4.96, 5.19, 23.57], [-4.96, 2.07, 23.86], [-2.98, 1.0, 6.87], [-2.98, 3.79, 6.92], [-0.99, 2.37, 8.58], [-0.99, 5.34, 9.73], [-2.98, 2.37, 10.79], [-2.98, 5.33, 11.92], [-0.99, 3.91, 13.59], [-0.99, 0.79, 13.66], [-2.98, 2.37, 16.96], [-2.98, 5.16, 17.04], [-0.99, 3.75, 18.7], [-1.0, 0.8, 19.83], [-2.98, 3.73, 20.9], [-2.98, 0.79, 22.04], [-0.99, 5.23, 23.63], [-0.99, 2.1, 23.83], [-10.92, 1.0, 6.87], [-10.92, 3.79, 6.92], [-8.94, 2.37, 8.58], [-8.94, 5.34, 9.73], [-10.92, 2.37, 10.79], [-10.92, 5.33, 11.92], [-8.94, 3.91, 13.59], [-8.94, 0.79, 13.66], [-10.92, 2.37, 16.96], [-10.92, 5.16, 17.04], [-8.94, 3.75, 18.7], [-8.93, 0.8, 19.84], [-10.92, 3.73, 20.91], [-10.93, 0.79, 22.03], [-8.95, 5.18, 23.57], [-8.93, 2.02, 23.9], [-9.11, 2.72, 37.93], [-0.17, 1.17, 37.93], [-2.37, 0.57, 37.08], [-11.31, 3.32, 37.08], [-1.68, 4.15, 36.77], [-10.62, 5.65, 36.77], [-11.2, 2.71, 34.61], [-2.26, 1.18, 34.61], [-10.48, 0.45, 34.06], [-1.54, 3.44, 34.05], [-9.76, 4.13, 33.43], [-0.81, 5.67, 33.43], [-1.32, 2.71, 31.36], [-10.28, 1.17, 31.37], [-0.6, 0.5, 30.65], [-9.55, 3.37, 30.64], [-11.82, 4.13, 30.15], [-8.83, 5.66, 30.2], [-9.42, 2.69, 28.02], [-0.46, 1.2, 28.0], [-2.75, 0.36, 27.73], [-11.71, 3.54, 27.66], [-2.02, 4.14, 26.84], [-10.9, 5.68, 26.85], [-3.15, 2.72, 37.93], [-6.13, 1.17, 37.93], [-8.33, 0.57, 37.08], [-5.35, 3.32, 37.08], [-7.64, 4.15, 36.77], [-4.66, 5.65, 36.77], [-5.24, 2.71, 34.61], [-8.22, 1.18, 34.61], [-4.52, 0.45, 34.06], [-7.5, 3.44, 34.05], [-3.8, 4.13, 33.43], [-6.77, 5.67, 33.43], [-7.32, 2.71, 31.39], [-4.31, 1.17, 31.38], [-6.57, 0.49, 30.75], [-3.57, 3.39, 30.71], [-5.85, 4.13, 30.24], [-2.87, 5.66, 30.2], [-3.44, 2.69, 28.06], [-6.44, 1.19, 28.12], [-8.71, 0.35, 27.74], [-5.72, 3.51, 27.79], [-7.9, 4.13, 26.92], [-4.97, 5.67, 26.99]], "relaxed_positions_A": [[-6.95, 1.0, 6.87], [-6.95, 3.79, 6.92], [-4.96, 2.37, 8.58], [-4.96, 5.34, 9.73], [-6.95, 2.37, 10.79], [-6.95, 5.33, 11.92], [-4.96, 3.91, 13.59], [-4.96, 0.79, 13.66], [-6.95, 2.37, 16.96], [-6.95, 5.16, 17.04], [-4.96, 3.75, 18.7], [-4.96, 0.8, 19.83], [-6.95, 3.73, 20.89], [-6.94, 0.79, 22.03], [-4.96, 5.23, 23.59], [-4.96, 2.1, 23.88], [-2.98, 1.0, 6.87], [-2.98, 3.79, 6.92], [-0.99, 2.37, 8.58], [-0.99, 5.34, 9.73], [-2.98, 2.37, 10.79], [-2.98, 5.33, 11.92], [-0.99, 3.91, 13.59], [-0.99, 0.79, 13.66], [-2.98, 2.37, 16.96], [-2.98, 5.16, 17.04], [-0.99, 3.75, 18.7], [-1.0, 0.8, 19.83], [-2.98, 3.74, 20.89], [-2.98, 0.8, 22.03], [-0.99, 5.26, 23.64], [-0.98, 2.11, 23.84], [-10.92, 1.0, 6.87], [-10.92, 3.79, 6.92], [-8.94, 2.37, 8.58], [-8.94, 5.34, 9.73], [-10.92, 2.37, 10.79], [-10.92, 5.33, 11.92], [-8.94, 3.91, 13.59], [-8.94, 0.79, 13.66], [-10.92, 2.37, 16.96], [-10.92, 5.16, 17.04], [-8.94, 3.75, 18.7], [-8.93, 0.8, 19.83], [-10.92, 3.74, 20.89], [-10.93, 0.8, 22.01], [-8.95, 5.24, 23.6], [-8.94, 2.07, 23.88], [-9.15, 2.71, 38.07], [-0.21, 1.16, 38.07], [-2.41, 0.57, 37.22], [-11.35, 3.31, 37.22], [-1.72, 4.15, 36.91], [-10.66, 5.65, 36.91], [-11.24, 2.7, 34.75], [-2.3, 1.17, 34.75], [-10.52, 0.44, 34.2], [-1.58, 3.43, 34.19], [-9.79, 4.12, 33.56], [-0.85, 5.67, 33.57], [-1.34, 2.71, 31.4], [-10.3, 1.16, 31.4], [-0.58, 0.56, 30.56], [-9.53, 3.3, 30.55], [-11.8, 4.14, 30.21], [-8.82, 5.64, 30.26], [-9.43, 2.68, 28.04], [-0.48, 1.19, 28.03], [-2.76, 0.34, 27.82], [-11.73, 3.55, 27.76], [-2.02, 4.13, 26.9], [-10.89, 5.66, 26.9], [-3.19, 2.71, 38.07], [-6.16, 1.16, 38.07], [-8.37, 0.57, 37.22], [-5.39, 3.31, 37.22], [-7.68, 4.15, 36.91], [-4.7, 5.65, 36.91], [-5.28, 2.7, 34.75], [-8.26, 1.17, 34.75], [-4.56, 0.44, 34.2], [-7.54, 3.43, 34.19], [-3.84, 4.12, 33.56], [-6.81, 5.67, 33.57], [-7.34, 2.71, 31.44], [-4.33, 1.16, 31.42], [-6.56, 0.55, 30.66], [-3.55, 3.32, 30.63], [-5.83, 4.13, 30.32], [-2.85, 5.65, 30.27], [-3.45, 2.68, 28.1], [-6.45, 1.19, 28.14], [-8.73, 0.33, 27.82], [-5.74, 3.52, 27.88], [-7.89, 4.13, 26.97], [-4.95, 5.65, 27.04]], "largest_force_eV_per_A": 0.078}, "run_times": ["structure search with the learned potential PET-MAD and D3 (96 atoms): 106 s on 16 vCPUs (AMD EPYC).", "r²SCAN+rVV10 relaxation of a slab in our DFT code, 3 runs (48 to 96 atoms): 84 to 535 s each on 16 vCPUs (AMD EPYC, Intel Xeon).", "r²SCAN+rVV10 single point of a slab in our DFT code, 3 runs (48 to 96 atoms): 41 to 376 s each on 16 vCPUs (AMD EPYC)."]}